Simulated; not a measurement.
{"formula": "Ca3Sn2S7", "space_group": "Ima2", "property": "relaxed structure and formation energy", "method": {"name": "r²SCAN+rVV10", "program": "dft"}, "notes": ["A learned potential took the relaxation's first steps, and DFT finished it. No distortion of lower symmetry was looked for, except any that an order of spins or orbitals brings, so the crystal may be unstable against one.", "The values with spin–orbit coupling rest on a further run, with no atom moved. All the others leave it out.", "The hull is built from a list of measured and predicted phases of these elements, in the same method. Most of those were relaxed by a learned potential and then loosely by DFT, which in a few left the potential's cell as it was.", "A label such as Ca1 counts that element's sites, in the structure's order.", "The formation energy is relative to fcc Ca, grey Sn and orthorhombic S₈.", "The relaxed crystal is itself among the listed phases, one from the Materials Project.", "The gap in r²SCAN+rVV10 is typically 20 to 30% too narrow, by our tests."], "structure": {"cell": {"a": 27.494, "b": 6.474, "c": 14.204}, "sites": [["Ca", "4a", 0, 0, 0], ["Ca", "4b", 0.25, 0.0014, 0.2824], ["Ca", "8c", 0.107, 0.4976, 0.2363], ["Ca", "8c", 0.1718, 0.0026, 0.0144], ["Sn", "4a", 0, 0, 0.2422], ["Sn", "4b", 0.25, 0.0796, 0.6006], ["Sn", "8c", 0.1071, 0.5645, 0.9266], ["S", "4b", 0.25, 0.243, 0.4477], ["S", "4b", 0.25, 0.7149, 0.6047], ["S", "8c", 0.04, 0.7522, 0.3455], ["S", "8c", 0.046, 0.2175, 0.1458], ["S", "8c", 0.0955, 0.2052, 0.9134], ["S", "8c", 0.0965, 0.7379, 0.0727], ["S", "8c", 0.1724, 0.7434, 0.8492], ["S", "8c", 0.1831, 0.2477, 0.6776]], "relaxed_in": "r²SCAN+rVV10", "before_relaxation": {"source": "a calculated one from the Materials Project", "space_group": "Ima2", "cell": {"a": 27.832, "b": 6.517, "c": 14.425}, "sites": [["Ca", "4a", 0, 0, 0], ["Ca", "4b", 0.25, 0.0081, 0.2829], ["Ca", "8c", 0.1068, 0.5009, 0.233], ["Ca", "8c", 0.1708, 0.0036, 0.014], ["Sn", "4a", 0, 0, 0.2404], ["Sn", "4b", 0.25, 0.0732, 0.6008], ["Sn", "8c", 0.1059, 0.5618, 0.9219], ["S", "4b", 0.25, 0.2423, 0.4501], ["S", "4b", 0.25, 0.7071, 0.6044], ["S", "8c", 0.0393, 0.7488, 0.3424], ["S", "8c", 0.0484, 0.2067, 0.1443], ["S", "8c", 0.0948, 0.2014, 0.9099], ["S", "8c", 0.0953, 0.7348, 0.0673], ["S", "8c", 0.1715, 0.7403, 0.8467], ["S", "8c", 0.1834, 0.243, 0.677]]}}, "values": {"formation_energy_eV_per_atom": -1.448, "energy_above_hull_meV_per_atom": 55, "cohesive_energy_eV_per_atom": 4.37, "band_gap_eV": 2.48, "gap_is_direct": false, "least_direct_gap_eV": 2.5, "density_g_per_cm3": 3.06, "volume_Å3_per_atom": 26.34, "magnetic_order": "none", "formation_energy_with_spin_orbit_eV_per_atom": -1.446, "band_gap_with_spin_orbit_eV": 2.47, "least_direct_gap_with_spin_orbit_eV": 2.51, "dimensions_of_bonding": 3, "is_polar": true, "nearest_neighbours_Å": {"Sn–S": 2.34, "Ca–S": 2.76}, "neighbours": {"Ca1": "8 S at 2.81 to 3.31 Å", "Ca2, Ca3 and Ca4": "6 S at 2.76 to 2.94 Å [CaS₆ octahedron, angles 74 to 104°]", "Sn1, Sn2 and Sn3": "4 S at 2.34 to 2.48 Å [SnS₄, with angles of 95 to 123°]", "S1, S2, S5, S7 and S8": "1 Sn at 2.36 to 2.42 Å and 3 Ca at 2.76 to 3.19 Å", "S3": "2 Sn at 2.44 and 2.48 Å (107° apart) and 2 Ca at 2.92 and 2.95 Å", "S4": "1 Sn at 2.34 Å and 2 Ca at 2.78 and 2.81 Å", "S6": "1 Sn at 2.38 Å and 3 Ca (2 at 2.81 and 1 at 3.31 Å)"}, "shortest_distances_of_other_pairs_Å": {"Ca–Sn": 3.44, "Sn–Sn": 3.96}, "lowest_mixture_of_other_formulas": [{"formula": "CaS", "space_group": "Fm-3m", "share_of_atoms": 0.5, "formation_energy_eV_per_atom": -2.485, "structure_is_from": "the Materials Project"}, {"formula": "SnS2", "space_group": "P-3m1", "share_of_atoms": 0.5, "formation_energy_eV_per_atom": -0.521, "structure_is_from": "the Materials Project"}], "energy_above_that_mixture_meV_per_atom": 55}, "notes_on_the_results": {"notes": ["Through its 6 to 8 S, each Ca shares edges with 2 to 4 Ca and 1 to 3 Sn, and corners with 4 to 8 Ca and 2 to 5 Sn. Through its 4 S, Sn1 shares an edge with 1 Ca, and corners with 6 Ca and 2 Sn (Sn–S–Sn 107°). Through its 4 S, Sn2 shares edges with 3 Ca, and corners with 6 Ca. Through its 4 S, Sn3 shares edges with 3 Ca, and corners with 5 Ca and 1 Sn (Sn–S–Sn 107°).", "Learned potentials relaxed some other structures of this formula and put them higher, and DFT didn't calculate them, so one may still be lower. The nearest are in space groups Pbam and P2_1/c, and are estimated to lie about 20 and 45 meV per atom higher.", "No moments survive from a start with parallel spins.", "The band gap is indirect, from a point near k = (0, 0.13, 0) to a point near k = (0, 0.33, 0). At their nearest, the two edges' k-points lie 0.19 Å⁻¹ apart. The least direct gap lies at Γ. Here k is in the reciprocal axes of the conventional cell."], "on_the_method": {"known_error": "On compounds with a large volume per atom in our tests, it missed measured formation enthalpies by 0.06 eV per atom and volumes by 1.7% on average. Its competing phases and elements may have used any of our builds. Put on one zero, their energies agreed within 0.13 meV per atom in nine of ten, but about one magnetic run in fifty ended in another state."}}, "run_times": {"relaxation_and_ground_state": ["The learned potential PET-MAD, first guess at the structure, which DFT may not use (48 atoms): 11 s on 4 vCPUs (Intel Xeon).", "r²SCAN+rVV10 single point, 3 runs (48 atoms): from 26 s (9 k-points) to 52 s (40 k-points) on 16 vCPUs (Intel Xeon), summing to 2.1 min.", "r²SCAN+rVV10 relaxation (48 atoms, 15 k-points, 5 steps): 37 s on 16 vCPUs (Intel Xeon).", "r²SCAN+rVV10 single point with band energies, 2 runs (48 atoms, 15 k-points): 1.8 min (bands at 30 k-points) and 2.2 min (bands at 39 k-points) on 16 vCPUs (Intel Xeon).", "r²SCAN+rVV10+SOC single point with band energies (48 atoms, 9 k-points, bands at 11 k-points): 2.3 min on 16 vCPUs (Intel Xeon).", "Together these used 2.4 vCPU-hours."]}}